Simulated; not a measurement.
{"formula": "C17H14ClFN2O", "space_group": "P-1", "property": "relaxed structure and formation energy", "method": {"name": "r²SCAN+rVV10", "program": "dft", "known_error": "On molecular and organic crystals with hydrogen in our tests, none with a Hubbard U, it put 14 formation energies 0.1 eV per atom below their measured enthalpies, and made volumes 5% too small, on average. Its competing phases and elements may have used any of our builds. Put on one zero, their energies agreed within 0.13 meV per atom in nine of ten, but about one magnetic run in fifty ended in another state."}, "notes": ["The hull is built from a list of measured and predicted phases of these elements, in the same method. Most of those were relaxed by a learned potential and then loosely by DFT, which in a few left the potential's cell as it was.", "The formation energy leaves out zero-point energy, which matters with so much hydrogen.", "The cohesive energy is relative to free atoms, and not to free molecules.", "An organic compound can lie far above the hull and still keep, since its bonds change only over high barriers.", "The groups are judged by their atoms' distances, and leave out bonds to metals.", "A label such as C1 counts that element's sites, in the structure's order.", "The formation energy is relative to graphite, H₂ molecules, O₂ molecules, N₂ molecules, Cl₂ molecules and F₂ molecules.", "Our list of phases has no other structure of this formula, so none was compared.", "In a crystal of molecules, the gap in r²SCAN+rVV10 was typically 35 to 45% narrower than by G₀W₀ in our tests."], "values": {"formation_energy_eV_per_atom": -0.124, "energy_above_hull_meV_per_atom": 278, "cohesive_energy_eV_per_atom": 5.08, "band_gap_eV": 2.9, "gap_is_direct": false, "least_direct_gap_eV": 2.93, "density_g_per_cm3": 1.49, "volume_Å3_per_atom": 9.8, "magnetic_order": "none", "covalent_groups_of_non_metals_per_formula_unit": {"C17H14ClFN2O": 1}, "dimensions_of_bonding": 0, "is_polar": false, "nearest_neighbours_Å": {"C–H": 1.08, "C–O": 1.23, "C–N": 1.29, "C–F": 1.35, "C–C": 1.38, "C–Cl": 1.74}, "neighbours": {"C1, C3, C5, C7, C11, C12, C14 and C17": "1 H at 1.08 to 1.09 Å and 2 C at 1.38 to 1.41 Å (C–C–C 118 to 122°)", "C2": "3 H at 1.09 Å and 1 C at 1.50 Å", "C4": "1 O at 1.23 Å, 1 N at 1.36 Å and 1 C at 1.50 Å", "C6 and C16": "3 C at 1.39 to 1.51 Å", "C8": "2 C at 1.39 Å (122° apart) and 1 Cl at 1.74 Å", "C9": "1 H at 1.09 Å, 1 N at 1.49 Å and 2 C at 1.51 and 1.53 Å", "C10": "1 N at 1.29 Å and 2 C at 1.45 and 1.51 Å", "C13": "2 H at 1.09 Å (108° apart) and 2 C at 1.51 and 1.53 Å (C–C–C 102°)", "C15": "1 F at 1.35 Å and 2 C at 1.38 and 1.40 Å", "H1, H2, H3, H4, H5, H6, H7, H8, H9, H10, H11, H12, H13 and H14": "1 C at 1.08 to 1.09 Å", "O": "1 C at 1.23 Å", "N1": "2 C at 1.36 and 1.49 Å and 1 N at 1.37 Å", "N2": "1 C at 1.29 Å and 1 N at 1.37 Å (C–N–N 108°)", "Cl": "1 C at 1.74 Å", "F": "1 C at 1.35 Å"}, "lowest_mixture_of_other_formulas": [{"formula": "C", "share_of_atoms": 0.444}, {"formula": "NH4Cl", "space_group": "P-43m", "share_of_atoms": 0.167, "formation_energy_eV_per_atom": -0.706, "structure_is_from": "the Materials Project"}, {"formula": "NH4F", "space_group": "P-43m", "share_of_atoms": 0.167, "formation_energy_eV_per_atom": -0.962, "structure_is_from": "our own calculations"}, {"formula": "CH4", "space_group": "I-43m", "share_of_atoms": 0.139, "formation_energy_eV_per_atom": -0.258, "structure_is_from": "the Materials Project"}, {"formula": "H2O", "space_group": "R-3", "share_of_atoms": 0.083, "formation_energy_eV_per_atom": -1.067, "structure_is_from": "the Materials Project"}], "energy_above_that_mixture_meV_per_atom": 278}, "structure": {"cell": {"a": 7.834, "b": 9.519, "c": 10.489, "alpha": 71.24, "beta": 73.47, "gamma": 78.96}, "sites": [["C", "2i", 0.021, 0.164, 0.0961], ["C", "2i", 0.0236, 0.4289, 0.7269], ["C", "2i", 0.0445, 1.0027, 0.321], ["C", "2i", 0.051, 0.41, 0.2992], ["C", "2i", 0.0983, 0.0689, 0.6719], ["C", "2i", 0.1028, 0.1216, 0.2069], ["C", "2i", 0.1201, 0.9072, 0.8997], ["C", "2i", 0.1802, 0.0212, 0.7819], ["C", "2i", 0.2465, 0.2088, 0.2039], ["C", "2i", 0.3526, 0.3874, 0.9908], ["C", "2i", 0.3443, 0.546, 0.3708], ["C", "2i", 0.3675, 0.6026, 0.7787], ["C", "2i", 0.3986, 0.229, 0.072], ["C", "2i", 0.4134, 0.4029, 0.4337], ["C", "2i", 0.4204, 0.6113, 0.2329], ["C", "2i", 0.4346, 0.4583, 0.8466], ["C", "2i", 0.4425, 0.6716, 0.6412], ["H", "2i", 0.0644, 0.2562, 0.006], ["H", "2i", 0.0477, 0.3987, 0.6311], ["H", "2i", 0.0639, 0.6449, 0.1893], ["H", "2i", 0.1081, 0.966, 0.4072], ["H", "2i", 0.1435, 0.1594, 0.5811], ["H", "2i", 0.1521, 0.4164, 0.7534], ["H", "2i", 0.1827, 0.8742, 0.9862], ["H", "2i", 0.2335, 0.607, 0.4276], ["H", "2i", 0.2945, 0.1617, 0.2985], ["H", "2i", 0.2526, 0.6578, 0.8367], ["H", "2i", 0.3571, 0.3506, 0.5421], ["H", "2i", 0.4067, 0.1475, 0.0172], ["H", "2i", 0.3859, 0.7822, 0.5916], ["H", "2i", 0.5289, 0.2195, 0.0948], ["O", "2i", -0.0058, 0.6838, 0.5886], ["N", "2i", 0.1723, 0.3667, 0.1932], ["N", "2i", 0.2293, 0.4613, 0.0636], ["Cl", "2i", 0.3643, 0.1054, 0.7727], ["F", "2i", 0.348, 0.7498, 0.1734]], "relaxed_in": "r²SCAN+rVV10", "before_relaxation": {"source": "a measured one from the Crystallography Open Database", "space_group": "P-1", "cell": {"a": 8.239, "b": 9.764, "c": 10.644, "alpha": 72.02, "beta": 72.77, "gamma": 78.58}, "sites": [["C", "2i", 0.0086, 0.1604, 0.1106], ["C", "2i", 0.0209, 0.4387, 0.7323], ["C", "2i", 0.0458, 0.9994, 0.3203], ["C", "2i", 0.0465, 0.4047, 0.2988], ["C", "2i", 0.087, 0.0719, 0.671], ["C", "2i", 0.0943, 0.1182, 0.2136], ["C", "2i", 0.1234, 0.9102, 0.8831], ["C", "2i", 0.1715, 0.025, 0.7726], ["C", "2i", 0.2323, 0.2021, 0.2084], ["C", "2i", 0.3464, 0.3719, 0.9998], ["C", "2i", 0.3515, 0.5608, 0.3539], ["C", "2i", 0.3734, 0.5817, 0.7943], ["C", "2i", 0.3805, 0.2171, 0.0783], ["C", "2i", 0.4131, 0.4234, 0.412], ["C", "2i", 0.429, 0.6254, 0.2203], ["C", "2i", 0.4325, 0.4417, 0.8583], ["C", "2i", 0.4505, 0.6495, 0.6612], ["H", "2i", 0.0414, 0.2381, 0.0358], ["H", "2i", 0.052, 0.4071, 0.6505], ["H", "2i", 0.0658, 0.6165, 0.2008], ["H", "2i", 0.1045, 0.9664, 0.3884], ["H", "2i", 0.1191, 0.1508, 0.5972], ["H", "2i", 0.1195, 0.4245, 0.7674], ["H", "2i", 0.1794, 0.8805, 0.9528], ["H", "2i", 0.2589, 0.6102, 0.4033], ["H", "2i", 0.2766, 0.1604, 0.2898], ["H", "2i", 0.2794, 0.6311, 0.8424], ["H", "2i", 0.3624, 0.3784, 0.5022], ["H", "2i", 0.3781, 0.1509, 0.0274], ["H", "2i", 0.4103, 0.7442, 0.6213], ["H", "2i", 0.4903, 0.1989, 0.1003], ["O", "2i", 0.0005, 0.6814, 0.5907], ["N", "2i", 0.1653, 0.3566, 0.1969], ["N", "2i", 0.2284, 0.4474, 0.0693], ["Cl", "2i", 0.3445, 0.1104, 0.761], ["F", "2i", 0.3632, 0.7618, 0.1629]]}}, "measured": ["Measured at 294 K: a = 8.239 Å, b = 9.764 Å, c = 10.644 Å, α = 72.02°, β = 72.77° and γ = 78.58° (Liu et al., Zeitschrift für Kristallographie - New Crystal Structures, 2019; COD 8105999). The relaxed volume is 8.7% smaller. In the measured cell, the relaxed fractional coordinates put every atom but H within 0.27 Å of its measured place, and every H within 0.47 Å. A measured place of H is often rough, above all where it was found with X-rays, which hardly see H and put it too near the atom that it is bonded to."], "notes_on_the_results": {"notes": ["DFT reaches this structure both by itself and after a learned potential has taken the relaxation's first steps. No distortion of lower symmetry was looked for, except any that an order of spins or orbitals brings, so the crystal may be unstable against one.", "Its volume ends 9% smaller than in the measured structure from which it began. The calculation leaves out thermal and zero-point expansion.", "The strongest bonds, judged by their lengths, form separate C₁₇H₁₄ON₂ClF groups, and the shortest contact between those is H–H at 2.29 Å. Between atoms other than H it is Cl–F at 3.12 Å.", "The NH₄F in the mixture lies 11 meV per atom below a measured form, which is in space group P6_3mc (COD 2107259).", "No moments survive from a start with parallel spins.", "The band gap is indirect, from the zone-boundary point k = (0, 0, 0.5) to a point near k = (0.22, −0.4, 0.16). The least direct gap lies at the zone-boundary point k = (0, 0, 0.5). Here k is in the reciprocal axes of the conventional cell."]}, "run_times": {"relaxation_and_ground_state": ["The learned potential PET-MAD, first guess at the structure, which DFT may not use (72 atoms): 64 s on 4 vCPUs (AMD EPYC).", "r²SCAN+rVV10 single point, 2 runs (72 atoms, 12 k-points, spin-polarised): 13 to 14 s each on 16 vCPUs (AMD EPYC).", "r²SCAN+rVV10 relaxation, 4 runs (72 atoms): from 33 s (18 k-points, 2 steps) to 58 s (60 k-points, 2 steps) on 16 vCPUs, summing to 3.0 min.", "r²SCAN+rVV10 single point with band energies, 2 runs (72 atoms, 18 k-points): 27 s (bands at 91 k-points) and 46 s (bands at 96 k-points) on 16 vCPUs.", "Together these used 80 vCPU-minutes."]}}